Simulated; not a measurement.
{"formula": "Ba3Dy4O9", "space_group": "R32", "property": "dielectric response", "method": {"name": "r²SCAN perturbation theory, at 0 K", "program": "our DFT code", "known_error": "In our tests against measurements, in r²SCAN, electronic permittivities of main-group and closed-shell compounds were typically 4% too high (65 crystals); in oxides with 4f in the core, three electronic ones were within 7%."}, "notes": ["The indices and the reflectance, at normal incidence, hold well below the gap and above the vibrations, and the polarisability is by Clausius and Mossotti's relation. A single permittivity is a mean over directions, and the single index and the reflectance follow from the mean electronic permittivity. The principal indices are listed lowest first, and the birefringence is their spread.", "Tensors have x along a and y in the plane of a and b, and a Born tensor is that of the atom at its site's listed position, with a row for each direction of the field. An element's sites are numbered in the structure's order.", "The listed frequencies are harmonic, at Γ and transverse, with each degenerate set given once. Stability away from Γ wasn't calculated.", "The remaining notes are on the crystal's structure and ground state.", "A measured crystal that otherwise matches it is reported with a distortion to a lower symmetry, which the calculated one lacks.", "Dy is calculated as trivalent, with its 4f electrons held in the core, so their moment and levels are left out. Its PAW file is pslibrary's, regenerated with an added f projector that was set by agreement with VASP.", "The gap in r²SCAN is usually too narrow, but the 4f levels that are left out, above all Pr's and Tb's, can really lie inside a wide gap, and make the real one narrower still."], "caution": "Some of these results are doubtful; see the notes after them.", "structure": {"cell": {"a": 6.094, "c": 25.412}, "sites": [["Ba", "3a", 0, 0, 0], ["Ba", "6c", 0, 0, 0.4171], ["Dy", "6c", 0, 0, 0.1565], ["Dy", "6c", 0, 0, 0.2819], ["O", "9d", 0.5647, 0, 0], ["O", "18f", 0.0138, 0.4445, 0.4439]], "relaxed_in": "r²SCAN", "starting_structure": "a measured one from the Crystallography Open Database"}, "values": {"static_permittivity": null, "electronic_permittivity": 3.93, "ionic_permittivity": null, "refractive_index": 1.98, "principal_refractive_indices": [1.975, 1.975, 2.001], "birefringence": 0.026, "reflectance_below_the_gap": 0.109, "electronic_polarisability_Å3_per_formula_unit": 32.2, "static_permittivity_tensor": null, "electronic_permittivity_tensor": [[3.9, 0, 0], [0, 3.9, 0], [0, 0, 4.0]], "born_charges_e": [{"site": "Ba1", "mean": 2.73, "tensor": [[2.94, 0, 0], [0, 2.94, 0], [0, 0, 2.3]]}, {"site": "Ba2", "mean": 2.67, "tensor": [[2.82, -0.02, 0], [0.02, 2.82, 0], [0, 0, 2.37]]}, {"site": "Dy1", "mean": 3.41, "tensor": [[3.18, 0, 0], [0, 3.18, 0], [0, 0, 3.85]]}, {"site": "Dy2", "mean": 3.96, "tensor": [[3.75, -0.07, 0], [0.07, 3.75, 0], [0, 0, 4.38]]}, {"site": "O1", "mean": -2.64, "tensor": [[-2.2, 0, 0], [0, -3.1, -0.44], [0, -0.6, -2.63]]}, {"site": "O2", "mean": -2.48, "tensor": [[-2.66, -0.5, 0.54], [-0.5, -2.18, 0.15], [0.53, 0.05, -2.6]]}], "infrared_active_frequencies_cm-1": [14, 75, 79, 106, 111, 133, 134, 139, 161, 189, 190, 202, 217, 239, 274, 319, 331, 390, 438, 487, 499, 545, 671], "permittivity_that_each_adds": null, "other_optical_frequencies_cm-1": [103, 130, 191, 196, 241, 386, 612], "highest_polar_longitudinal_frequency_cm-1": 672}, "ground_state": {"method": "r²SCAN", "program": "our DFT code", "energy_above_hull_meV_per_atom": 21, "magnetic_order_without_4f_moments": "none"}, "notes_on_the_results": {"notes": ["The static permittivity is too unsure to count as a result. A polar vibration, at 14 cm⁻¹, is too near zero to tell whether the crystal would distort, since for such a vibration a real frequency under 20 cm⁻¹ can't be told from an imaginary one. As calculated, the static permittivity would be 19.9 in the plane of a and b and 167 along c, with a mean of 69.0. The polar vibrations' mean frequency, weighted by what each adds and taken over inverse squares, is only roughly 16 cm⁻¹.", "The lowest optical vibration's kinetic energy is 84% Ba, and the highest one's 99% O.", "The remaining notes are on the crystal's structure and ground state.", "The crystal's relaxation began in space group R3 with 16 atoms in the primitive cell, and ended within 0.03 Å of the higher symmetry of space group R32."]}, "run_times": {"this_property": ["Our DFT code, r²SCAN DFPT Γ-point phonons, permittivity and Born charges with their ground state (16 atoms, 32 k-points, 144-point k-mesh for the field's response in a reduced basis): 8.0 min on 16 vCPUs (AMD EPYC)."]}}